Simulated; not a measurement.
{"formula": "MgVO3", "space_group": "Cmcm", "property": "phonon spectrum", "method": {"name": "harmonic phonons by finite displacements in r²SCAN+U", "program": "The DFT code for the forces and phonopy 4.13 for the interpolation, with our own scripts for the force constants and sums", "known_error": "In our tests of r²SCAN on magnetic insulators, mostly with a U, the highest optical frequency at Γ, without any longitudinal shift, was typically 1% from the measured one and at worst 35% (17 crystals), and the entropy, which lacks the spins' part, up to 22% too low (4)."}, "notes": ["The force constants are from frozen waves at 10 distinct wavevectors, on a superlattice that is at least 10 Å across.", "Its magnetic state has less symmetry than its space group, as has any distortion that comes with it, which can split modes, and where it makes two kinds of one named point, the softer is listed.", "The LO–TO splitting is from Born charges and ε∞ found by perturbation theory with PBEsol+U, on the crystal as relaxed in PBEsol+U, with a U of 2.4 eV on V, so the longitudinal modes and the highest frequency are less sure than the rest.", "The optical frequencies at Γ are without the shift of the longitudinal modes.", "The sums over the modes are given whether or not the crystal survives to each temperature, and leave out anharmonicity, thermal expansion and the spins' part.", "An instability between the calculated wavevectors could be missed, as could a weak one to a uniform strain.", "The Debye temperature is that of a Debye spectrum with the same mean frequency, and can lie far from the usual one, which rests on the sound waves.", "The dispersion's lines are in the reciprocal axes of the conventional cell, and run from Γ up to the wave that doubles the primitive cell. A point with * is interpolated, which is least sure for the lowest branches, and can make a real mode imaginary. At ζ = 0 the longitudinal modes have their shift for that direction. The moments make some equivalent directions unlike. Each line is only one of those, and its indices don't say which.", "Wavevectors q are in the reciprocal axes of the conventional cell. After ≡ comes the shortest equivalent one.", "The remaining notes are on the crystal's structure and ground state.", "r²SCAN+U can choose the wrong magnetic order, or give one to a crystal that really has none.", "A U can give moments to a compound with one d electron that really has none, as it does the metal SrVO₃, and VO₂, whose ions really pair."], "caution": "The crystal's structure or ground state is in some doubt; see the notes after the results.", "structure": {"cell": {"a": 5.258, "b": 10.104, "c": 5.229}, "sites": [["Mg", "4c", 0, 0.0743, 0.25], ["V", "4c", 0, 0.4294, 0.25], ["O", "4c", 0, 0.2663, 0.25], ["O", "8e", 0.2623, 0, 0]], "relaxed_in": "r²SCAN+U (U = 1 eV on V)", "starting_structure": "a measured one from the Crystallography Open Database"}, "values": {"has_imaginary_modes": false, "highest_frequency_cm-1": 1071, "optical_frequencies_at_gamma_cm-1": [93, 160, 194, 198, 242, 273, 279, 302, 328, 334, 351, 370, 408, 410, 415, 439, 457, 474, 481, 527, 591, 610, 643, 679, 703, 960, 993], "highest_longitudinal_frequency_at_gamma_cm-1": 1071, "frequencies_at_zone_boundary_cm-1": {"q = (1, 0, 0) ≡ (0, 1, 0)": [57, 61, 99, 137, 173, 201, 201, 269, 273, 273, 305, 311, 331, 333, 360, 367, 413, 416, 434, 455, 467, 524, 527, 595, 609, 642, 696, 709, 1000, 1071], "q = (0, 0, 1/2)": [73, 73, 93, 93, 186, 186, 231, 231, 303, 303, 336, 336, 338, 338, 367, 367, 418, 418, 452, 452, 517, 517, 543, 543, 654, 654, 724, 724, 974, 974], "q = (1/2, 1/2, 0)": [79, 106, 118, 137, 181, 197, 204, 216, 274, 314, 319, 319, 353, 353, 374, 391, 404, 430, 455, 482, 487, 504, 533, 558, 622, 664, 686, 710, 985, 1008], "q = (1/2, 1/2, 1/2)": [84, 84, 145, 145, 210, 210, 248, 248, 269, 269, 287, 287, 386, 386, 391, 391, 405, 405, 454, 454, 549, 549, 585, 585, 630, 630, 659, 659, 984, 984], "q = (1, 0, 1/2) ≡ (0, 1, 1/2)": [126, 126, 130, 130, 211, 211, 220, 220, 280, 280, 329, 329, 342, 342, 367, 367, 371, 371, 480, 480, 519, 519, 543, 543, 669, 669, 680, 680, 1003, 1003]}, "dispersion_cm-1": {"(ζ, 0, 0)": {"ζ = 0": [0, 0, 0, 93, 160, 194, 205, 242, 273, 279, 302, 328, 334, 351, 370, 408, 415, 439, 457, 464, 474, 481, 527, 610, 643, 679, 703, 716, 960, 993], "ζ = 1/2*": [72, 94, 131, 153, 168, 184, 206, 227, 294, 295, 319, 323, 350, 353, 374, 381, 426, 430, 438, 483, 487, 505, 534, 558, 622, 649, 696, 722, 974, 1013], "ζ = 1": [57, 61, 99, 137, 173, 201, 201, 269, 273, 273, 305, 311, 331, 333, 360, 367, 413, 416, 434, 455, 467, 524, 527, 595, 609, 642, 696, 709, 1000, 1071]}, "(0, ζ, 0)": {"ζ = 0": [0, 0, 0, 93, 160, 194, 198, 242, 273, 279, 302, 328, 334, 351, 370, 410, 415, 431, 439, 457, 474, 504, 527, 591, 610, 643, 679, 708, 993, 1071], "ζ = 1/2*": [42, 44, 120, 130, 132, 184, 194, 248, 273, 290, 296, 327, 333, 356, 367, 386, 414, 417, 430, 454, 470, 522, 530, 593, 609, 643, 688, 711, 995, 1070], "ζ = 1": [57, 61, 99, 137, 173, 201, 201, 269, 273, 273, 305, 311, 331, 333, 360, 367, 413, 416, 434, 455, 467, 524, 527, 595, 609, 642, 696, 709, 1000, 1071]}, "(0, 0, ζ)": {"ζ = 0": [0, 0, 0, 93, 167, 194, 198, 242, 273, 280, 302, 328, 334, 351, 370, 408, 410, 415, 439, 457, 474, 481, 591, 610, 643, 679, 703, 717, 960, 993], "ζ = 1/4*": [41, 46, 89, 118, 173, 192, 202, 223, 283, 302, 307, 325, 329, 364, 374, 393, 394, 442, 449, 458, 475, 483, 573, 592, 645, 670, 712, 726, 962, 988], "ζ = 1/2": [73, 73, 93, 93, 186, 186, 231, 231, 303, 303, 336, 336, 338, 338, 367, 367, 418, 418, 452, 452, 517, 517, 543, 543, 654, 654, 724, 724, 974, 974]}}, "density_of_states": {"bin_width_cm-1": 100, "percent_of_modes": [5, 14, 15, 20, 16, 10, 12, 2, 0, 5, 2]}, "mean_frequency_cm-1": 415, "mean_frequency_by_element_cm-1": {"Mg": 344, "V": 382, "O": 450}, "debye_temperature_of_the_mean_frequency_K": 797, "widest_gap_cm-1": 232, "branch_groups": [{"branches": 28, "range_cm-1": [0, 728], "kinetic_energy_percent": {"O": 59, "Mg": 21, "V": 20}}, {"branches": 2, "range_cm-1": [960, 1071], "kinetic_energy_percent": {"O": 79, "V": 20}}], "zero_point_energy_meV_per_atom": 77.3, "vibrational_free_energy_meV_per_atom": {"50 K": 77, "100 K": 76, "200 K": 69, "298 K": 55, "600 K": -20, "1000 K": -175}, "vibrational_entropy_J_per_K_mol_atoms": {"50 K": 0.9, "100 K": 3.5, "200 K": 10.2, "298 K": 16.5, "600 K": 30.8, "1000 K": 42.8}, "isochoric_heat_capacity_J_per_K_mol_atoms": {"50 K": 2.0, "100 K": 6.1, "200 K": 13.5, "298 K": 17.8, "600 K": 22.6, "1000 K": 24.0}, "isochoric_specific_heat_at_298_K_J_per_g_K": 0.722, "mean_on_site_force_constant_N_per_m": {"Mg": 189, "V": 606, "O": 251}, "rms_displacement_along_one_axis_at_298_K_Å": {"Mg": 0.079, "V": 0.071, "O": 0.102}, "rms_displacement_along_one_axis_at_0_K_Å": {"Mg": 0.05, "V": 0.038, "O": 0.061}, "rms_displacement_by_axis_at_298_K_Å": {"Mg": {"a": 0.076, "b": 0.082, "c": 0.078}, "V": {"a": 0.071, "b": 0.075, "c": 0.068}, "O": {"a": 0.104, "b": 0.098, "c": 0.103}}}, "ground_state": {"method": "r²SCAN+U", "program": "dft", "energy_above_hull_meV_per_atom": 0, "magnetic_order": "antiferromagnetic", "kind_of_order_is_decided_in_this_method": false}, "notes_on_the_results": {"notes": ["The zone's boundary is listed only where a wave doubles the cell. The softest mode there has 46% of its kinetic energy on V, 37% on O and 17% on Mg, and moves the atoms mostly along c.", "The forces are those of its calculated antiferromagnetic order at 0 K.", "The remaining notes are on the crystal's structure and ground state.", "The crystal's relaxation began in space group Cmc2_1 with 10 atoms in the primitive cell, and ended within 0.03 Å of the higher symmetry of space group Cmcm.", "The magnetic order is undecided, since the lowest states are too close to rank with confidence.", "The gap depends on the order: in r²SCAN+U and on the same k-points, another state, with a net moment of 1.0 μB per formula unit, has a gap that is 0.14 eV narrower."]}, "run_times": {"this_property": ["r²SCAN+U single point, 196 runs (spin-polarised): from 21 s (20 atoms, 64 k-points) to 3.4 min (80 atoms, 16 k-points) on 16 vCPUs, summing to 3.7 h.", "PBEsol+U single point, 4 runs (20 atoms, spin-polarised): from 10 s (18 k-points, light settings) to 24 s (36 k-points) on 4 vCPUs (AMD EPYC), summing to 61 s.", "PBEsol+U search for the lowest filling of the orbitals, 2 runs (20 atoms, 8 k-points, spin-polarised, light settings): 5 to 6 s each on 4 vCPUs (AMD EPYC).", "PBEsol+U relaxation, 2 runs (20 atoms, spin-polarised): 12 s (36 k-points, 6 steps) and 23 s (150 k-points, 2 steps) on 16 vCPUs (AMD EPYC).", "PBEsol+U single point with band energies, 2 runs (20 atoms, 150 k-points, spin-polarised): 19 s (bands at 34 k-points) and 33 s (bands at 91 k-points) on 16 vCPUs (AMD EPYC).", "PBEsol+U DFPT permittivity and Born charges with their ground state (20 atoms, 60 k-points, 144-point k-mesh for the field's response in a reduced basis, spin-polarised): 3.1 min on 16 vCPUs (AMD EPYC).", "phonopy, phonon spectrum and thermal properties from given force constants (10 atoms): 3 s on 4 vCPUs (AMD EPYC).", "phonopy, phonon density of states from given force constants (10 atoms): 2 s on 4 vCPUs (AMD EPYC).", "phonopy, phonon dispersion from given force constants (10 atoms): 1 s on 4 vCPUs (AMD EPYC).", "Together these used 60 vCPU-hours."]}}